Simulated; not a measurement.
{"formula": "Y2Ru3Ga", "space_group": "P6_3/mmc", "property": "plasma frequency and Fermi velocity", "method": {"name": "r²SCAN", "program": "The DFT code and BoltzTraP2 26.3.1", "known_error": "In our tests on 28 metals, its plasma frequencies missed the measured ones by 13% in the median and were mostly too high, most of all in the magnets Fe and FeSn, at 1.7 and 2.6 times the measured."}, "notes": ["BoltzTraP2 interpolated the bands from 488 irreducible k-points. The sums over the Fermi surface are at 300 K, without spin–orbit coupling. The plasma frequency is Drude's, unscreened. All electrons are taken to have one mean free path λ, which isn't calculated. Correlations that make electrons heavier are left out.", "These are the figures of the magnetic order that is given, and can change much with that order.", "The remaining notes are on the crystal's structure and ground state.", "r²SCAN can give a metal moments that are too large, or that the real one lacks, and can choose the wrong order."], "caution": "The crystal's structure or ground state is in some doubt; see the notes after the results.", "structure": {"cell": {"a": 5.398, "c": 8.558}, "sites": [["Y", "4f", "1/3", "2/3", 0.0672], ["Ru", "6h", 0.829, 0.658, 0.25], ["Ga", "2a", 0, 0, 0]], "relaxed_in": "r²SCAN", "starting_structure": "a calculated one from the Open Quantum Materials Database"}, "values": {"plasma_frequency_eV": 3.39, "rms_fermi_velocity_1e5_m_per_s": 3.78, "resistivity_times_mean_free_path_1e-16_ohm_m2": 16.8, "lowest_plasma_frequency_eV": 3.01, "highest_plasma_frequency_eV": 3.56, "resistivity_times_mean_free_path_along_best_axis_1e-16_ohm_m2": 14.9, "resistivity_times_mean_free_path_along_worst_axis_1e-16_ohm_m2": 22.5, "spin_polarisation_of_current_percent": -9}, "ground_state": {"method": "r²SCAN", "program": "dft", "energy_above_hull_meV_per_atom": 11, "magnetic_order": "ferromagnetic"}, "notes_on_the_results": {"notes": ["The plasma frequency is 3.56 eV in the ab plane and 3.01 along c, with a root mean square of 3.39.", "The resistivity times λ is 14.9 × 10⁻¹⁶ Ω m² in the ab plane and 22.5 along c, with a harmonic mean of 16.8.", "The mean plasma frequency is 2.29 eV for the majority spin and 2.50 eV for the minority spin, which add in squares. In these sums the two spins have 0.30 and 0.26 states per eV and atom, with root-mean-square velocities of 3.48 and 4.09 × 10⁵ m/s. With one relaxation time, the current's spin polarisation is 9%, in favour of the minority spin.", "The remaining notes are on the crystal's structure and ground state.", "The ground state leaves out spin–orbit coupling, which is strong on Ru, and can change or remove the moments, and with them the order and any gap."]}, "run_times": {"this_property": ["r²SCAN single point with band energies, 7 runs (12 atoms, 486 k-points, spin-polarised): from 9 s (bands at 48 k-points) to 79 s (bands at 320 k-points) on 16 vCPUs, summing to 4.6 min.", "BoltzTraP2, band interpolation and Boltzmann transport, 4 runs (12 atoms): from 6 s (22 bands, 198 irreducible k-points) to 10 s (23 bands, 95 irreducible k-points) on 4 vCPUs (AMD EPYC), summing to 31 s.", "Together these used 76 vCPU-minutes."]}}